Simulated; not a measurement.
{"formula": "BiCrAsO6", "space_group": "C2", "property": "band gap", "method": {"name": "HSE06, without phonons or spin–orbit coupling, but for the values that name the coupling", "program": "dft", "known_error": "In our tests on 44 magnetic insulators of 3d metals, HSE06 missed the measured gap, mostly an edge of absorption, by 0.7 eV on average, and was usually too wide."}, "notes": ["Whether the gap is direct is judged in the zone of the magnetic cell, which is twice as large as the crystal's primitive cell and folds its bands.", "That is with the moments along c, and is only an estimate, since a magnet's band edges may be other states in the two methods.", "The remaining notes are on the crystal's structure and ground state.", "r²SCAN+U can choose the wrong magnetic order, or give one to a crystal that really has none."], "values": {"band_gap_eV": 1.79, "gap_type": "indirect", "least_direct_gap_eV": 1.84, "band_gap_with_spin_orbit_eV": 1.72, "sizes_of_the_largest_moments_within_atomic_spheres_μB": {"Cr": 1.68}}, "structure": {"cell": {"a": 5.029, "b": 8.532, "c": 4.974, "beta": 91.23}, "sites": [["Bi", "2a", 0, 0, 0], ["Cr", "2b", 0, 0.6654, 0.5], ["As", "2b", 0, 0.3236, 0.5], ["O", "4c", 0.1253, 0.4847, 0.705], ["O", "4c", 0.1793, 0.1814, 0.7114], ["O", "4c", 0.2002, 0.7993, 0.7089]], "relaxed_in": "r²SCAN+U (U = 1 eV on Cr)", "starting_structure": "a calculated one from the Alexandria database"}, "ground_state": {"method": "r²SCAN+U", "program": "dft", "energy_above_hull_meV_per_atom": 42, "band_gap_eV": 0.79, "band_gap_with_spin_orbit_eV": 0.72, "magnetic_order": "antiferromagnetic"}, "notes_on_the_results": {"notes": ["The gap with spin–orbit coupling is HSE06's, less the 0.07 eV that the coupling takes from the gap in r²SCAN+U on this structure.", "The coupling changes the ground state's gap, and its direct gaps on average, by so little that the bands are taken not to be inverted by it."]}, "run_times": {"this_property": ["HSE06 single point with band energies (18 atoms, 36 k-points, bands at 7 k-points, spin-polarised): 79 s on 16 vCPUs (AMD EPYC)."]}}